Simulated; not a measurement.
{"formula": "Cs2Mg3ScF12", "space_group": "R-3m", "property": "electric field gradients and quadrupole couplings", "method": {"name": "r²SCAN", "program": "dft", "known_error": "In our tests on 74 crystals, none a known magnet or with a U, 83 quadrupole couplings lay typically 10% from the measured ones, but small ones can be far off, and in four salts with nearly degenerate d orbitals Fe's Mössbauer splittings were mostly 1.6 to 3 times too large."}, "notes": ["The gradients are for atoms at rest. Vzz is the tensor's principal value of largest size. A coupling is the size of eQVzz/h, for the isotope's tabulated quadrupole moment Q (Stone, IAEA, INDC(NDS)-0833, 2021). A site's number counts its element's sites in the structure's order.", "The gradients are those of the magnetic state, whose order, uneven filling of the orbitals or slight distortion can give a site a gradient or an asymmetry that the structure's symmetry forbids. Where it makes a site's atoms differ, the largest is given. An NQR line leaves out the hyperfine field of that order, which would split it.", "The remaining notes are on the crystal's structure and ground state.", "r²SCAN can give a metal moments that are too large, or that the real one lacks, and can choose the wrong order."], "caution": "Some of these results are doubtful; see the notes after them.", "structure": {"cell": {"a": 7.348, "c": 18.318}, "sites": [["Cs", "6c", 0, 0, 0.3774], ["Mg", "9d", 0.5, 0, 0.5], ["Sc", "3a", 0, 0, 0], ["F", "18h", 0.1278, 0.8722, 0.1878], ["F", "18h", 0.1309, 0.8691, 0.9386]], "relaxed_in": "r²SCAN", "starting_structure": "a calculated one from the Alexandria database"}, "values": {"sites": {"Cs": {"Vzz_1e21_V_per_m2": -0.27, "asymmetry": 0.0, "isotope": "133Cs", "quadrupole_coupling_size_MHz": 0.023, "highest_NQR_line_MHz": 0.005}, "Mg": {"Vzz_1e21_V_per_m2": 0.45, "asymmetry": 0.39, "isotope": "25Mg", "quadrupole_coupling_size_MHz": 2.15, "highest_NQR_line_MHz": 0.626}, "Sc": {"Vzz_1e21_V_per_m2": 0.82, "asymmetry": 0.0, "Vzz_axis": "along c", "isotope": "45Sc", "quadrupole_coupling_size_MHz": 4.35, "highest_NQR_line_MHz": 0.931}, "F1": {"Vzz_1e21_V_per_m2": 5.86, "asymmetry": 0.9}, "F2": {"Vzz_1e21_V_per_m2": 3.03, "asymmetry": 0.19}}}, "ground_state": {"method": "r²SCAN", "program": "dft", "energy_above_hull_meV_per_atom": 30, "magnetic_order": "ferromagnetic", "kind_of_order_is_decided_in_this_method": false}, "notes_on_the_results": {"notes": ["At Cs, Mg, F1 and F2, a coarser mesh of k-points may change the gradient by up to a quarter, or by 0.04 × 10²¹ V/m² where it is small.", "Where the asymmetry is near 1, Vzz's sign and axis say little.", "The remaining notes are on the crystal's structure and ground state.", "The magnetic order is undecided, since a rougher run with opposed spins, which are slight within the atomic spheres, ended near or below parallel spins and wasn't followed up.", "The ground state's Fermi level lies about 0.1 eV below a gap of about 7.5 eV, with 1 hole between them for every 18 atoms. The crystal's carriers and moments are those of holes in its anions' p bands. A functional without exact exchange spreads such holes too far, and so can a hybrid on the same symmetric structure. A real crystal would probably trap them, on single anions or in bonds between two, and not be a magnetic metal."]}, "run_times": {"this_property": ["r²SCAN single point with electric field gradients, 2 runs (18 atoms, spin-polarised): 45 s (7×7×7 k-mesh) and 64 s (9×9×9 k-mesh) on 16 vCPUs (Intel Xeon)."]}}